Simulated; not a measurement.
{"formula": "ErIrGa", "space_group": "Pnma", "property": "surface energy and work function", "of": {"face": "(1 0 1)", "termination": "ErIr, with Er at 0.27 Å beneath it as cut"}, "method": {"name": "r²SCAN on a slab", "program": "our DFT code"}, "notes": ["The cut breaks 13.7 Er–Er (3.51 to 3.60 Å), 13.7 Er–Ga (3.17 to 3.18 Å), 13.7 Er–Ir (2.83 to 2.96 Å) and 4.6 Ir–Ga (2.58 Å) bonds per nm², for the two new faces together.", "The slab is bare and stoichiometric. A learned potential (PET-OMat) chose its cut and starting positions, from which r²SCAN relaxed it.", "The values leave out spin–orbit coupling.", "The remaining notes are on the crystal's structure and ground state.", "Er is calculated as trivalent, with its 4f electrons held in the core, so their moment and levels are left out. Its PAW file is pslibrary's, regenerated with an added f projector that was set by agreement with VASP.", "The ground state's values with spin–orbit coupling are our DFT code's without it, plus the changes that VASP finds in r²SCAN, since our DFT code can't add it with our PAW files that hold 4f electrons in the core."], "caution": "Some of these results are doubtful; see the notes after them.", "structure": {"cell": {"a": 6.736, "b": 4.269, "c": 7.701}, "sites": [["Er", "4c", 0.0244, 0.25, 0.1867], ["Ir", "4c", 0.2683, 0.25, 0.887], ["Ga", "4c", 0.1544, 0.25, 0.5673]], "relaxed_in": "r²SCAN", "starting_structure": "a calculated one from the Materials Project", "slab": {"atoms": 36, "thickness_A": 15.2, "surface_cell": {"a": 4.27, "b": 10.23, "gamma": 90.0}}}, "values": {"surface_energy_J_per_m2": null, "work_function_eV": null}, "ground_state": {"method": "r²SCAN", "program": "our DFT code", "energy_above_hull_meV_per_atom": 0, "magnetic_order_without_4f_moments": "none"}, "notes_on_the_results": {"notes": ["More than 3.5 Å below the face, neighbouring atoms move 0.7 Å against each other as the slab relaxes, so it may no longer be a piece of this crystal. So its figures are unreliable, and none is given as a value."], "on_the_method": {"known_error": "None applies, since it gives no value."}}, "run_times": {"this_property": ["The learned potential PET-OMat, first guess at the structure, which DFT may not use (12 atoms): 10 s on 4 vCPUs (AMD EPYC).", "The learned potential PET-OMat, screening and relaxations of candidate slabs, 4 runs (at most 112 atoms): from 49 s (1 face) to 2.8 min (13 faces) on 16 vCPUs, summing to 5.5 min.", "Our DFT code, r²SCAN relaxation in a fixed cell, 3 runs (cell with vacuum): from 33 s (24 atoms, 45 k-points, 5 steps) to 3.6 min (36 atoms, 36 k-points, 10 steps) on 16 vCPUs (Intel Xeon), summing to 5.0 min.", "Our DFT code, r²SCAN single point, 4 runs: from 28 s (12 atoms, 1,053 k-points) to 83 s (36 atoms, 78 k-points, cell with vacuum) on 16 vCPUs (Intel Xeon), summing to 3.8 min.", "Our DFT code, r²SCAN single point, 2 runs (12 atoms): 33 s (1,040 k-points) and 1.7 min (1,014 k-points) on 4 vCPUs.", "Together these used 4.0 vCPU-hours.", "These runs were for 3 cuts of its faces together."]}}